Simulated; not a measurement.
{"formula": "Tl8Pb", "space_group": "I4/mmm", "property": "optical response and colour of a metal", "method": {"name": "r²SCAN", "program": "dft", "known_error": "In our tests on 21 metals, its reflectance near 633 nm missed the measured one by 4 percentage points in the median, but by 19 to 28 in copper, TiN and AuAl₂, and in an earlier test by 38 in VN."}, "notes": ["The spectrum is that of independent particles, without local fields or spin–orbit coupling. The free electrons' damping isn't calculated, but taken as 0.1 eV. The transitions between bands are smeared by 0.1 eV, and their lifetimes, which would smooth peaks and dips, are left out.", "A reflectance is a flat surface's at normal incidence, and the colour is that of its mirror reflection in daylight. They and ε are means over polarisations. The film is free-standing and has that mean ε, and the sunlight is AM1.5G. The sphere is far smaller than the wavelength, and a value for a range is a mean over photon energy. The dip is the lowest clear local minimum from 390 to 750 nm, and its place is only rough.", "The lowest plasmon is taken as the first energy at which ε₁ rises through zero with an ε₂ under 2, or under 5 if that zero is sharp. The strongest peak of energy loss can lie far higher. Over 8 eV ε₁ often grazes zero, so the plasmon can be many eV wide, and another zero could have counted. Its energy hasn't been tested against measurement."], "structure": {"cell": {"a": 11.878, "c": 3.863}, "sites": [["Tl", "8h", 0.3335, 0.3335, 0], ["Tl", "8i", 0.3338, 0, 0], ["Pb", "2a", 0, 0, 0]], "relaxed_in": "r²SCAN", "starting_structure": "a calculated one from the Alexandria database"}, "values": {"unscreened_plasma_energy_of_free_electrons_eV": 7.11, "least_unscreened_plasma_energy_over_polarisations_eV": 7.05, "polarisation_of_plasmon_and_onset": "none, as they are those of the mean ε", "lowest_plasmon_eV": 10.03, "interband_onset_eV": null, "reflectance_percent": {"450 nm": 76, "550 nm": 72, "633 nm": 74, "650 nm": 74}, "permittivity_at_633_nm": {"ε1": -17, "ε2": 18}, "dip_in_reflectance": {"wavelength_nm": 560, "reflectance_percent": 72}, "interband_ε2": {"0.5 eV": 83, "0.75 eV": 34, "1 eV": 27, "1.25 eV": 23, "1.5 eV": 20, "2 eV": 17, "3 eV": 6.7, "5 eV": 3.0}, "plasmonic_quality_−ε1/ε2_at_633_nm": 0.95, "colour_CIELAB": {"L*": 88, "a*": 1, "b*": -3, "C*": 3}, "sunlight_absorbed_by_an_opaque_piece_percent": 21, "daylight_through_a_10_nm_film_percent": 21, "width_of_hyperbolic_range_eV": 0.0, "absorption_of_a_small_sphere_in_water_um2_per_um3": {"400 to 700 nm": 12, "700 to 1350 nm": 2.9}, "mean_interband_ε2_from_800_to_2500_nm": 32}, "ground_state": {"method": "r²SCAN", "program": "dft", "energy_above_hull_meV_per_atom": 11, "magnetic_order": "none"}, "notes_on_the_results": {"notes": ["The free electrons' plasma energy is 7.11 eV (7.1 across c and 7.2 along c). With the transitions between bands, the lowest plasmon lies at 10.03 eV, where the mean ε₁ rises through zero and ε₂, with the free electrons' part, is 0.52.", "Up to 8 eV, the mean ε₂ of the transitions between bands has a local peak of 7.0 at 3.7 eV. It is already over 1 at 0.3 eV, the lowest energy that is looked at, so no onset is given. A clear window, in which it stays under 1 just above the plasmon, is looked for only where the plasmon lies under 5 eV.", "Between 0.5 and 5 eV, a small sphere of it in water absorbs with its most prominent peak at 3.52 eV, where its cross-section for each volume is 61 μm² per μm³ and ε is −6.3 + 4.1i for the polarisation that absorbs most. By 5 eV that cross-section has risen further, to 178. The sphere's plasmon needs ε₁ near −3.5 and a small ε₂."]}, "run_times": {"this_property": ["r²SCAN single point with independent-particle optics (9 atoms, 375 k-points, 136 bands, k·p interpolation between the k-points): 2.5 min on 4 vCPUs (Intel Xeon)."]}}